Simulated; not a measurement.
{"formula": "CrFe5", "space_group": "Cmmm", "property": "electric field gradients and quadrupole couplings", "method": {"name": "r²SCAN", "program": "dft", "known_error": "In our tests on 74 crystals, none a known magnet or with a U, 83 quadrupole couplings lay typically 10% from the measured ones, but small ones can be far off, and in four salts with nearly degenerate d orbitals Fe's Mössbauer splittings were mostly 1.6 to 3 times too large."}, "notes": ["The gradients are for atoms at rest. Vzz is the tensor's principal value of largest size. A coupling is the size of eQVzz/h, for the isotope's tabulated quadrupole moment Q (Stone, IAEA, INDC(NDS)-0833, 2021). A site's number counts its element's sites in the structure's order.", "The gradients are those of the magnetic state, whose order, uneven filling of the orbitals or slight distortion can give a site a gradient or an asymmetry that the structure's symmetry forbids. Where it makes a site's atoms differ, the largest is given. An NQR line leaves out the hyperfine field of that order, which would split it.", "The remaining notes are on the crystal's structure and ground state.", "r²SCAN puts the magnetic metals Cr, Fe and Co too low in energy beside many of their compounds, so one that has been made can seem unstable, most of all where that element is among its competing phases.", "r²SCAN can give a metal moments that are too large, or that the real one lacks, and can choose the wrong order."], "caution": "Some of these results are doubtful; see the notes after them.", "structure": {"cell": {"a": 2.905, "b": 12.08, "c": 4.025}, "sites": [["Cr", "2a", 0, 0, 0], ["Fe", "2c", 0.5, 0, 0.5], ["Fe", "4i", 0, 0.3323, 0], ["Fe", "4j", 0, 0.1668, 0.5]], "relaxed_in": "r²SCAN", "starting_structure": "a calculated one from the Alexandria database"}, "values": {"sites": {"Cr": {"Vzz_1e21_V_per_m2": 1.28, "asymmetry": 0.61, "Vzz_axis": "along a", "isotope": "53Cr", "quadrupole_coupling_size_MHz": 4.63, "highest_NQR_line_MHz": 2.45}, "Fe1": {"Vzz_1e21_V_per_m2": -4.69, "asymmetry": 0.89}, "Fe2": {"Vzz_1e21_V_per_m2": -2.71, "asymmetry": 0.67}, "Fe3": {"Vzz_1e21_V_per_m2": -1.59, "asymmetry": 0.34}}}, "ground_state": {"method": "r²SCAN", "program": "dft", "energy_above_hull_meV_per_atom": 68, "magnetic_order": "ferrimagnetic"}, "notes_on_the_results": {"notes": ["By Löwdin's projections, Cr's d orbitals hold 5.14 electrons, and dxy + dx²−y² − (dxz + dyz)/2 − dz² is −0.07, with z along the axis of Vzz. These counts move charge from anions to cations, so they compare only between sites with like neighbours, and to about 0.03 electron. A positive imbalance makes Vzz more positive, but uneven p orbitals, which aren't counted, often outweigh it.", "At Fe1, Fe2 and Fe3, a coarser mesh of k-points may change the gradient by up to a quarter, or by 0.04 × 10²¹ V/m² where it is small.", "Where the asymmetry is near 1, Vzz's sign and axis say little.", "The remaining notes are on the crystal's structure and ground state.", "The crystal's relaxation moved far from the starting structure."]}, "run_times": {"this_property": ["r²SCAN single point with electric field gradients, 2 runs (6 atoms, spin-polarised): 63 s (2,880 k-points) and 1.9 min (6,120 k-points) on 16 vCPUs (Intel Xeon).", "r²SCAN single point (6 atoms, 1,296 k-points, spin-polarised): 4.3 min on 4 vCPUs (Intel Xeon).", "Together these used 64 vCPU-minutes."]}}